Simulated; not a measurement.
{"formula": "KNa2BO3", "space_group": "Pmmn", "property": "electronic permittivity and Born charges", "method": {"name": "HSE06 perturbation theory, with the ions held, on the structure from r²SCAN", "program": "dft", "known_error": "In our tests of HSE06 on 19 crystals without moments, the electronic permittivity was typically 2% from the measured one, and at worst 35% too low."}, "notes": ["The indices and the reflectance, at normal incidence, hold well below the gap and above the vibrations, and the polarisability is by Clausius and Mossotti's relation. A single permittivity is a mean over directions, and the single index and the reflectance follow from the mean electronic permittivity. The principal indices are listed lowest first, and the birefringence is their spread.", "Tensors have x along a and y in the plane of a and b, and a Born tensor is that of the atom at its site's listed position, with a row for each direction of the field. An element's sites are numbered in the structure's order.", "The structure's stability wasn't tested in HSE06.", "The remaining notes are on the crystal's structure and ground state.", "The gap in r²SCAN is typically 20 to 30% too narrow, by our tests."], "values": {"electronic_permittivity": 2.33, "refractive_index": 1.53, "principal_refractive_indices": [1.486, 1.542, 1.548], "birefringence": 0.061, "reflectance_below_the_gap": 0.043, "electronic_polarisability_Å3_per_formula_unit": 6.78, "electronic_permittivity_tensor": [[2.38, 0, 0], [0, 2.21, 0], [0, 0, 2.4]], "born_charges_e": [{"site": "K", "mean": 1.16, "tensor": [[1.27, 0, 0], [0, 1.16, 0], [0, 0, 1.03]]}, {"site": "Na", "mean": 1.01, "tensor": [[0.97, 0, 0], [0, 1.01, -0.08], [0, -0.08, 1.06]]}, {"site": "B", "mean": 1.71, "tensor": [[2.45, 0, 0], [0, 0.25, 0], [0, 0, 2.42]]}, {"site": "O1", "mean": -1.65, "tensor": [[-1.43, 0, 0], [0, -1.19, 0], [0, 0, -2.32]]}, {"site": "O2", "mean": -1.62, "tensor": [[-2.12, 0, -0.38], [0, -1.13, 0], [-0.4, 0, -1.62]]}]}, "structure": {"origin_choice": 2, "cell": {"a": 5.581, "b": 5.983, "c": 5.55}, "sites": [["K", "2a", 0.25, 0.25, 0.0779], ["Na", "4e", 0.25, 0.5208, 0.6255], ["B", "2b", 0.25, 0.75, 0.2041], ["O", "2b", 0.25, 0.75, 0.9558], ["O", "4f", 0.5371, 0.25, 0.6648]], "relaxed_in": "r²SCAN", "starting_structure": "a measured one from the Crystallography Open Database"}, "ground_state": {"method": "r²SCAN", "program": "dft", "energy_above_hull_meV_per_atom": 0, "magnetic_order": "none"}, "run_times": {"this_property": ["HSE06 single point (14 atoms, 3×3×3 k-mesh): 9 s on 16 vCPUs (AMD EPYC).", "HSE06 DFPT permittivity and Born charges with their ground state (14 atoms, 3×3×3 k-mesh, further k-points of its own for the field's response): 39 s on 16 vCPUs (AMD EPYC).", "Together these used 13 vCPU-minutes."]}}